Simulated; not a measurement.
{"material": "amorphous Fe₈₄B₁₀Co₆", "nominal_atomic_percent": {"B": 10.0, "Co": 6.0, "Fe": 84.0}, "how_its_cells_were_made": "The learned potential PET-OMat-S 1.0 cooled 4 melts of about 100 atoms (starting temperature 2400 to 2600 K) at 66 to 70 K/ps, with its pressure corrected to DFT's, to 45% of their starting temperature, and then to 300 K in a few ps. VASP, in r²SCAN at one k-point, with collinear spin from a ferromagnetic start, then relaxed each glass's atoms and volume at 0 K. So fast a quench leaves more disorder than a real glass has, and the composition may really crystallise or unmix.", "cell": "Number 4 of 4. One cell's values scatter about the glass's.", "atoms_in_the_cell": {"B": 10, "Co": 6, "Fe": 84}, "structure": {"method": "A learned potential's quench, relaxed in r²SCAN by VASP.", "cubic_cell_side_angstrom": 10.419, "positions_angstrom": {"B": [[4.13, 2.49, 7.14], [5.26, 9.52, 3.53], [4.46, 0.35, 4.71], [1.94, 5.4, 5.18], [7.1, 4.01, 8.57], [10.09, 6.34, 3.28], [8.82, 6.7, 6.7], [5.07, 8.75, 0.16], [0.11, 8.93, 8.5], [8.14, 8.45, 1.41]], "Co": [[2.18, 9.37, 6.99], [2.94, 4.28, 3.57], [3.89, 4.16, 0.22], [3.42, 9.97, 0.59], [5.36, 10.32, 9.33], [7.98, 6.89, 10.28]], "Fe": [[8.35, 4.63, 10.21], [10.32, 0.25, 7.31], [4.72, 3.08, 2.49], [7.67, 5.6, 4.97], [4.98, 1.5, 0.7], [6.59, 4.89, 2.12], [0.12, 8.09, 6.58], [2.65, 2.02, 0.81], [7.37, 2.31, 1.9], [8.56, 8.4, 8.11], [3.6, 1.43, 9.03], [3.67, 2.3, 4.94], [8.54, 2.42, 8.66], [3.57, 4.45, 6.25], [5.86, 7.34, 3.99], [10.11, 8.2, 2.35], [1.58, 10.12, 9.36], [8.13, 6.72, 2.59], [9.35, 2.37, 0.52], [3.82, 7.09, 0.14], [7.1, 10.25, 7.69], [1.79, 2.02, 3.18], [9.08, 7.69, 4.66], [3.57, 6.45, 4.33], [2.52, 3.56, 8.63], [3.64, 0.49, 2.77], [1.91, 6.43, 2.25], [8.17, 1.78, 6.41], [10.4, 1.43, 5.24], [4.22, 0.33, 6.8], [4.34, 5.68, 2.08], [7.1, 7.88, 6.22], [10.23, 6.03, 1.01], [0.09, 2.84, 7.26], [1.32, 5.26, 7.44], [1.72, 8.24, 0.63], [0.72, 0.44, 1.26], [7.13, 3.27, 4.07], [5.84, 1.83, 5.71], [6.29, 9.91, 5.3], [9.85, 8.48, 10.41], [4.97, 4.06, 8.32], [6.05, 9.97, 1.56], [8.94, 4.45, 2.55], [10.22, 10.08, 3.72], [8.13, 1.02, 4.09], [8.72, 9.82, 5.77], [9.81, 6.43, 8.7], [5.82, 5.63, 10.06], [6.18, 7.4, 1.31], [7.26, 6.04, 7.98], [0.11, 4.18, 9.33], [9.41, 0.19, 9.52], [3.66, 8.85, 4.72], [0.67, 4.62, 3.51], [0.99, 3.7, 1.27], [5.86, 7.76, 8.77], [3.76, 6.09, 8.37], [6.33, 3.3, 10.41], [10.29, 5.74, 5.58], [1.61, 7.47, 8.73], [8.71, 0.09, 1.6], [1.91, 9.22, 2.85], [1.47, 3.34, 5.41], [6.66, 3.95, 6.48], [1.96, 5.57, 10.18], [2.59, 7.05, 6.43], [5.86, 1.13, 3.35], [4.79, 8.4, 6.73], [4.09, 8.25, 2.26], [6.05, 2.0, 8.17], [5.27, 4.71, 4.34], [7.36, 9.15, 10.07], [3.61, 8.82, 8.86], [2.1, 1.55, 7.08], [7.25, 1.08, 10.2], [5.35, 6.11, 6.37], [1.21, 7.49, 4.39], [8.92, 4.55, 7.33], [9.86, 2.19, 2.85], [0.83, 1.9, 9.41], [7.53, 9.07, 3.35], [2.05, 0.22, 4.96], [9.28, 3.53, 5.01]]}}, "density": {"method": "The volume that VASP's r²SCAN gave after the learned potential's quench.", "known_error": "Against 31 measured amorphous metals it was 3% high on average, and its root-mean-square error in a change was 9%.", "g_per_cm3": 7.57}}